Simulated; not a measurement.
{"formula": "Ag2MoI4O14", "space_group": "C2/c", "property": "each d shell's own U and V, and the gap and moments with them", "method": {"name": "linear response for U and V in r²SCAN, starting from the crystal as relaxed in r²SCAN", "program": "dft", "settings": {"element": "Mo"}, "run_in": "r²SCAN+U+V", "as_run": ["The DFT code calculated U and V by linear response in r²SCAN, without spin and with no atom moved, and repeated that until they were self-consistent."], "by_quantity": ["band gap: r²SCAN with its own U and V"], "in_general": "U, the repulsion within a d shell, and V, that with the ligands' p shells, come from their occupations' response to shifted levels, self-consistently in r²SCAN, on the ground state's structure and magnetic order. A U belongs to its functional and orbitals, here the 2+ ions'. Gaps missed measured ones by 0.4 eV on average in chlorides, bromides and chalcogenides, and 1 in oxides. MnF₂'s is over 3 eV too narrow. The DFT code calculates the states, their responses and each U and V. Our own scripts take means, gaps and orbitals' shares from its outputs, and the middle of any V that it gives only as a range.", "caveats": ["U and V are calculated, but the orbitals on which they act were chosen here partly for giving gaps nearer to some measured ones, perhaps including this crystal's."]}, "notes": ["The DFT code calculated U and V by linear response in r²SCAN, without spin and with no atom moved, and repeated that until they were self-consistent.", "The d shell is full on Ag, which gets no U, since a full shell barely responds."], "values": {"mean_U_by_linear_response_in_r²SCAN_in_eV": 4.71, "mean_V_to_the_ligands_by_linear_response_in_r²SCAN_in_eV": 1.22, "band_gap_by_r²SCAN+U+V_in_eV": 2.47, "band_gap_by_r²SCAN+U_with_its_own_U_and_no_V_in_eV": 2.23, "largest_moment_of_an_atom_by_r²SCAN+U+V_in_μB": 0}, "structure": {"cell": {"a": 12.571, "b": 5.702, "c": 17.516, "beta": 99.07}, "sites": [["Ag", "8f", 0.1747, -0.0014, 0.4615], ["Mo", "4e", 0, 0.9264, 0.25], ["I", "8f", 0.0435, 0.4134, 0.5886], ["I", "8f", 0.2125, 0.5048, 0.8265], ["O", "8f", 0.0128, 0.151, 0.8592], ["O", "8f", 0.0493, 0.3062, 0.9976], ["O", "8f", 0.1093, 0.1107, 0.2552], ["O", "8f", 0.1146, 0.3707, 0.7491], ["O", "8f", 0.1224, 0.3899, 0.3907], ["O", "8f", 0.1619, 0.2553, 0.5681], ["O", "8f", 0.2362, 0.2547, 0.1213]], "relaxed_in": "r²SCAN", "starting_structure": "a measured one from the Crystallography Open Database"}, "notes_on_the_results": {"notes": ["U: Mo 4.71 eV. V: Mo–O 1.38 eV at 1.72 Å and 0.96 eV at 2.23 Å, with 1.32 eV at lengths between.", "Raising the d levels of one Mo atom drives electrons out of its shell at 0.440 per eV with the potential held, and at 0.154 once the other electrons have responded. U is roughly the difference of those two rates' reciprocals.", "Occupations of the natural d orbitals, out of 1: Mo, 3.69 electrons, 0.41, 0.39, 0.35 × 3 of each spin.", "Band gap: U and V give 2.47 eV, the same U alone gives 2.23 eV, and plain r²SCAN gives 2.13 eV.", "Within 0.3 eV of the k-mesh's band edges, the valence band is 65% Ag d, 29% O p and 3% I p, and the conduction band 36% I p, 25% Mo d and 25% O p. Here d is counted on the 2+ ions' orbitals."]}, "run_times": {"this_calculation": ["r²SCAN+U+V self-consistent Hubbard parameters by DFPT with ground states and bands (42 atoms, 4 k-points, 5-point q-mesh): 16 min on 60 vCPUs (AMD EPYC)."]}}